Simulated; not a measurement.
{"formula": "Y2Pd2Ga", "space_group": "Immm", "property": "orbital make-up of the electronic states", "method": {"name": "r²SCAN, with Löwdin's projections of the states", "program": "our DFT code", "known_error": "In our tests on 61 crystals, our DFT code and VASP agreed within 0.05 eV on a centre and 1 point on a share nine times in ten, but another choice of orbitals often changes a share by 10 to 60% of itself, and typically moves a centre by 0.1 eV, or by 0.3 for an early metal's d and 0.7 for a metal's p."}, "notes": ["Our DFT code projects the states on free atoms' orbitals, made orthogonal by Löwdin's method, and our own script averages over energy, so counts and shares are approximate.", "A shell's centre is the mean energy of the middle 80% of its filled states, over all its element's atoms, and its marks are the means around their 10% and 90% points. Its count includes its share of the bonds, so a formally empty shell has one too.", "Energies are from the Fermi level, and states are counted down to −12 eV, or −17 for Y 4d, Ga 4s and Ga 4p. A shell may have gaps between its marks, so its centre is a mean and needn't be a level. Weight in a distant band can pull a mark far out, and the centre too.", "Densities of states are of both spins, and are converged to about 5%, except beside narrow peaks and in dips. Those at the Fermi level are averaged over about 0.1 eV, so beside a steep edge they take in its tail.", "The rest of the states lies in shells that aren't named, such as most elements' outer s, or in no orbital, as between the atoms. Most metals' empty p shells aren't projected on, so their neighbours' counts and shares take in part of that weight.", "The d shell of Y is wide enough to take in part of the neighbours' states, so its weight in the filled states and at the Fermi level can be too high."], "caution": "The crystal's structure or ground state is in some doubt; see the notes after the results.", "structure": {"cell": {"a": 4.357, "b": 5.652, "c": 8.389}, "sites": [["Y", "4i", 0, 0, 0.2983], ["Pd", "4g", 0, 0.2616, 0], ["Ga", "2b", 0, 0.5, 0.5]], "relaxed_in": "r²SCAN", "starting_structure": "a calculated one from the Alexandria database"}, "values": {"filled_shells": {"Y 4d": {"electrons_per_atom": 1.9, "centre_eV": -2.37, "lower_mark_eV": -5.2, "upper_mark_eV": -0.3}, "Pd 4d": {"electrons_per_atom": 9.2, "centre_eV": -3.63, "lower_mark_eV": -4.6, "upper_mark_eV": -2.4}, "Ga 4s": {"electrons_per_atom": 1.2, "centre_eV": -6.68, "lower_mark_eV": -7.8, "upper_mark_eV": -2.1}, "Ga 4p": {"electrons_per_atom": 2.5, "centre_eV": -2.39, "lower_mark_eV": -4.8, "upper_mark_eV": -0.3}}, "states_at_the_fermi_level_per_eV_per_atom": 0.53, "mean_states_per_eV_per_atom_in_ranges_from_the_fermi_level": {"−1.5 to 0 eV": 0.52, "−0.3 to 0 eV": 0.61, "0 to 0.3 eV": 0.55, "0 to 1.5 eV": 0.78}, "shares_at_the_fermi_level_percent": {"Y 4d": 46, "Ga 4p": 27, "Pd 4d": 15, "Ga 4s": 1, "the rest": 11}, "states_at_the_fermi_level_per_eV_per_atom_of_its_element": {"Y 4d": 0.61, "Pd 4d": 0.2, "Ga 4s": 0.029, "Ga 4p": 0.72}}, "ground_state": {"method": "r²SCAN", "program": "our DFT code", "energy_above_hull_meV_per_atom": 37, "magnetic_order": "none"}, "notes_on_the_results": {"notes": ["Within 1.5 eV of the Fermi level the density of states, per eV and atom and averaged over about 0.1 eV, is highest (1.04) at +1.35 eV. Within 1.5 eV of the Fermi level it is lowest (0.37) at the lower end of that range.", "The remaining notes are on the crystal's structure and ground state.", "Learned potentials relaxed some other structures of this formula and put them higher, and DFT didn't calculate them, so one may still be lower."]}, "run_times": {"this_property": ["Our DFT code, r²SCAN single point with density of states (5 atoms, 10×10×10 k-mesh, 19×19×19 k-mesh for the density of states): 22 s on 16 vCPUs (AMD EPYC)."]}}